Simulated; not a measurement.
{"material": "amorphous Si₈₈Al₇Ca₅ oxynitride with 51% N", "family": "silicate glasses and oxynitrides", "design": {"base": "Si", "second": "Ca", "second_percent": 5, "third": "Al", "third_percent": 7, "fourth": null, "fourth_percent": 0, "nitrogen": 51}, "nominal_atomic_percent": {"Al": 2.77, "Ca": 1.98, "N": 30.81, "O": 29.6, "Si": 34.84}, "method": "One cell of this glass, which learned potentials quenched from the melt and DFT then relaxed. One cell's values scatter about the glass's. Springs kept the hot anions from pairing. So fast a quench leaves more disorder than a real glass has, and the composition may really crystallise or unmix. VASP then calculated the cells in r²SCAN+rVV10 at one k-point, without spin. A cell counts as relaxed if no force is over 0.15 eV/Å. A learned potential proposes how the ions follow a strain or a field, and directions in which it slides are pinned. That can leave one cell's modulus a fifth too high. The moduli are Voigt's averages, an upper bound. Neighbours are counted within 1.32 times the cation's usual distance to its three nearest anions, and their means are over the cations. The mean bond length averages each kind of bond's median. The formation energy is from the elements' crystals and molecules, whose runs had their own cutoff and k-meshes, with no correction. The electrons' responses are plain r²SCAN's. The spectrum is of independent electrons on a finer mesh, with the empty bands raised by HSE06's shift. Tauc's line is fitted where α is 30,000 to 200,000 per cm, and no gap is given where it ends well below the cells' lowest transitions. The index is at 633 nm, from ε∞ in a finite field, with that spectrum's dispersion.", "check_against_measurements": {"summary": "Against measurements on dense films and bulk glasses of oxides and oxynitrides, this method's mean error, and its root-mean-square error in a change, were: density 1% low and 5% (45 cases); Young's modulus 18% low and 21% (29 cases); index 1% high and 3% (34 cases); dielectric constant κ 3% low and 37% (76 cases); Tauc gap 13% low and 23% (31 cases, and 1 with no value). Over amorphous materials of all sorts, they were 1% high and 2% for 50 bond lengths, and 1% high and 13% for 53 coordination numbers. No formation energy or thermal conductivity was compared.", "properties": {"density": {"bar": "met", "least_change_taken_as_resolved": "12%"}, "Young's modulus": {"bar": "missed, with an error in a change of 21% (23% among films), against a bar of 11% and 64% for predicting no change", "least_change_taken_as_resolved": "26%"}, "refractive index": {"bar": "missed, with an error in a change of 4.1% among films, against a bar of 3.5% and 19% for predicting no change", "least_change_taken_as_resolved": "7%"}, "dielectric constant κ": {"bar": "missed, with an error in a change of 37% (45% among films), against a bar of 15% and 90% for predicting no change", "least_change_taken_as_resolved": "57%"}, "Tauc gap": {"bar": "missed, with an error in a change of 23%, against a bar of 9% and 39% for predicting no change", "least_change_taken_as_resolved": "26%"}, "mean bond length": {"bar": "missed, with an error in a change of 2.7% among films, against a bar of 2% and 22% for predicting no change", "least_change_taken_as_resolved": "4%"}, "mean coordination number": {"bar": "missed, with an error in a change of 13% (15% among films), against a bar of 10% and 69% for predicting no change", "least_change_taken_as_resolved": "17%"}}}, "atoms_in_the_cell": {"Al": 3, "Ca": 2, "N": 31, "O": 30, "Si": 35}, "density_g_per_cm3": 2.74, "youngs_modulus_gpa": 151.545, "mean_coordination": 4.125, "mean_bond_length_angstrom": 1.777, "formation_energy_ev_per_atom": -1.966, "static_dielectric_constant": 6.7, "refractive_index": 1.775, "tauc_gap_ev": 5.189, "bulk_modulus_gpa": 93.772, "shear_modulus_gpa": 61.571, "electronic_dielectric_constant": 3.083, "hse06_gap_between_levels_at_gamma_ev": 4.583, "failures": [], "structure_from_the_learned_potential": {"cubic_cell_side_angstrom": 10.777, "positions_angstrom": {"Al": [[7.85, 5.342, 7.323], [6.976, 7.668, 5.801], [9.599, 4.419, 1.484]], "Ca": [[10.259, 3.226, 7.486], [7.838, 1.565, 2.436]], "N": [[8.109, 3.508, 0.569], [5.008, 1.912, 2.899], [7.815, 8.178, 1.047], [2.495, 3.828, 10.07], [6.392, 5.817, 1.656], [9.931, 0.241, 4.063], [6.173, 6.896, 9.938], [7.116, 9.592, 9.944], [7.075, 4.013, 3.09], [7.94, 1.893, 4.722], [8.27, 7.163, 7.034], [10.067, 4.304, 3.288], [8.389, 4.591, 5.612], [8.337, 6.472, 3.525], [2.46, 8.234, 1.862], [5.782, 8.929, 6.466], [6.684, 1.66, 9.765], [5.968, 6.246, 4.703], [7.41, 9.274, 4.512], [0.828, 10.577, 1.885], [8.846, 10.766, 1.131], [5.302, 3.789, 0.254], [6.028, 5.669, 7.273], [4.246, 1.206, 0.132], [5.216, 8.287, 1.595], [9.739, 8.688, 2.806], [4.246, 9.155, 4.214], [1.14, 6.383, 10.677], [4.734, 10.449, 8.688], [9.138, 7.325, 9.536], [3.814, 6.06, 0.71]], "O": [[10.566, 2.589, 5.295], [4.159, 5.365, 9.012], [9.644, 6.335, 1.214], [4.247, 7.746, 8.211], [2.508, 9.915, 10.415], [5.484, 0.611, 5.231], [9.949, 8.798, 5.45], [9.67, 0.942, 6.749], [1.043, 2.053, 3.181], [7.348, 0.247, 7.701], [10.764, 8.712, 0.379], [10.608, 6.248, 5.128], [0.207, 3.936, 0.63], [3.167, 9.689, 6.664], [9.495, 9.61, 8.244], [3.752, 4.931, 5.945], [6.252, 0.013, 1.582], [3.553, 10.401, 2.008], [1.669, 4.136, 4.736], [1.888, 10.59, 4.454], [3.527, 2.349, 5.261], [0.166, 4.674, 8.844], [0.191, 7.601, 7.402], [9.196, 1.601, 9.123], [8.12, 3.902, 8.498], [5.822, 3.455, 5.317], [4.442, 2.732, 8.691], [2.143, 3.281, 7.279], [2.376, 1.252, 8.928], [1.752, 8.075, 5.194]], "Si": [[0.29, 7.666, 5.772], [9.1, 9.446, 4.219], [2.775, 3.666, 5.802], [8.058, 2.743, 9.687], [8.782, 7.436, 2.216], [5.21, 2.368, 10.103], [9.447, 7.966, 7.939], [4.932, 1.973, 4.544], [9.42, 1.396, 5.199], [0.477, 3.331, 3.997], [5.34, 5.15, 5.824], [2.424, 6.94, 0.818], [0.971, 4.632, 10.188], [6.651, 4.164, 1.321], [5.423, 6.895, 0.788], [2.148, 9.81, 1.214], [3.929, 4.701, 10.455], [5.22, 6.472, 8.545], [6.408, 0.055, 9.017], [2.757, 9.371, 5.129], [4.058, 8.777, 2.576], [3.455, 0.263, 9.69], [10.123, 9.779, 1.498], [9.386, 5.433, 4.441], [4.495, 9.184, 7.489], [2.808, 2.81, 8.704], [4.775, 0.794, 1.717], [6.782, 5.741, 3.319], [7.564, 7.902, 10.128], [7.449, 9.886, 0.838], [8.929, 0.319, 8.036], [7.444, 3.447, 4.71], [10.374, 7.199, 10.705], [0.78, 0.465, 3.458], [5.827, 9.801, 5.014]]}}, "structure_relaxed_by_dft": {"cubic_cell_side_angstrom": 10.765, "positions_angstrom": {"Al": [[7.844, 5.328, 7.326], [6.98, 7.673, 5.776], [9.577, 4.405, 1.482]], "Ca": [[10.256, 3.205, 7.482], [7.828, 1.563, 2.444]], "N": [[8.091, 3.489, 0.581], [5.014, 1.926, 2.892], [7.807, 8.169, 1.043], [2.483, 3.811, 10.064], [6.37, 5.808, 1.669], [9.922, 0.249, 4.047], [6.161, 6.875, 9.932], [7.106, 9.572, 9.924], [7.087, 4.018, 3.098], [7.921, 1.886, 4.74], [8.247, 7.151, 7.034], [10.065, 4.317, 3.279], [8.391, 4.59, 5.613], [8.329, 6.478, 3.531], [2.456, 8.235, 1.869], [5.772, 8.918, 6.452], [6.678, 1.654, 9.734], [5.965, 6.249, 4.714], [7.404, 9.265, 4.502], [0.823, 10.58, 1.872], [8.824, 10.758, 1.133], [5.299, 3.783, 0.249], [6.019, 5.615, 7.295], [4.239, 1.212, 0.122], [5.219, 8.291, 1.592], [9.739, 8.682, 2.795], [4.237, 9.144, 4.212], [1.135, 6.367, 10.673], [4.731, 10.432, 8.671], [9.13, 7.303, 9.525], [3.803, 6.052, 0.726]], "O": [[10.55, 2.592, 5.288], [4.128, 5.362, 9.014], [9.615, 6.318, 1.21], [4.238, 7.727, 8.2], [2.516, 9.891, 10.401], [5.459, 0.616, 5.23], [9.94, 8.788, 5.441], [9.676, 0.933, 6.741], [1.053, 2.063, 3.178], [7.356, 0.239, 7.676], [10.762, 8.697, 0.381], [10.606, 6.245, 5.122], [0.185, 3.918, 0.613], [3.158, 9.679, 6.661], [9.501, 9.589, 8.233], [3.746, 4.938, 5.941], [6.241, 0.026, 1.571], [3.552, 10.399, 2.004], [1.664, 4.149, 4.728], [1.892, 10.585, 4.442], [3.519, 2.359, 5.256], [0.168, 4.67, 8.82], [0.202, 7.59, 7.396], [9.198, 1.594, 9.114], [8.139, 3.902, 8.5], [5.816, 3.457, 5.304], [4.434, 2.732, 8.664], [2.128, 3.282, 7.27], [2.367, 1.243, 8.909], [1.758, 8.065, 5.174]], "Si": [[0.301, 7.662, 5.767], [9.099, 9.438, 4.205], [2.765, 3.675, 5.8], [8.055, 2.734, 9.685], [8.774, 7.431, 2.214], [5.208, 2.37, 10.075], [9.437, 7.944, 7.928], [4.925, 1.985, 4.542], [9.41, 1.391, 5.196], [0.474, 3.338, 3.989], [5.337, 5.148, 5.83], [2.41, 6.927, 0.835], [0.966, 4.622, 10.173], [6.637, 4.158, 1.33], [5.409, 6.889, 0.794], [2.139, 9.803, 1.208], [3.912, 4.692, 10.455], [5.206, 6.449, 8.54], [6.405, 0.048, 8.988], [2.758, 9.366, 5.122], [4.053, 8.774, 2.57], [3.451, 0.259, 9.673], [10.11, 9.777, 1.487], [9.378, 5.436, 4.44], [4.488, 9.164, 7.48], [2.798, 2.805, 8.696], [4.767, 0.809, 1.707], [6.775, 5.744, 3.325], [7.554, 7.879, 10.113], [7.431, 9.874, 0.831], [8.936, 0.31, 8.032], [7.448, 3.446, 4.716], [10.362, 7.184, 10.693], [0.782, 0.472, 3.446], [5.817, 9.795, 5.006]]}}, "run_times": ["melt and quench on the learned potential PET-MAD-S 1.6 (with VASP's single points, to correct its pressure), 6 runs (96 to 101 atoms): 5,523 to 5,953 s each on 4 vCPUs (AMD EPYC).", "r²SCAN+rVV10 relaxation in VASP, 6 runs (96 to 101 atoms): 192 to 388 s each on 16 vCPUs (AMD EPYC, Intel Xeon).", "r²SCAN response to a field in VASP, 4 runs (96 to 101 atoms): 364 to 616 s each on 16 vCPUs (AMD EPYC, Intel Xeon).", "r²SCAN+rVV10 force constants in VASP, 4 runs (96 to 101 atoms): 305 to 610 s each on 16 vCPUs (AMD EPYC, Intel Xeon).", "r²SCAN+rVV10 elastic constants in VASP, 6 runs (96 to 101 atoms): 335 to 1,183 s each on 16 vCPUs (AMD EPYC, Intel Xeon).", "HSE06 levels in VASP, 4 runs (96 to 101 atoms): 78 to 109 s each on 16 vCPUs (Intel Xeon).", "r²SCAN optical spectrum in VASP, 4 runs (96 to 101 atoms): 485 to 805 s each on 16 vCPUs (AMD EPYC, Intel Xeon)."]}